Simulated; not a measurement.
{"step": "SiH3Cl* → SiH3* + Cl*", "covered_by": "Cl*, 12 in the cell, or 8.9 a nm²", "face": "Mo₃Si(110)", "about": "Part of a network of reactions for the thermal atomic layer deposition of Mo3Si on itself. The slab was cut from the crystal at rev-vdW-DF2's lattice (a = 4.891 Å), and is 6.7 Å thick, with its lowest 44% of atoms held and Si outermost. In rev-vdW-DF2 it had the lowest surface energy of 15 endings of 5 low-index faces that aren't polar, each in its smallest cell, at chemical potentials midway between those of the film's equilibria with its two neighbouring solids. In rev-vdW-DF2's tests of this slab with Cl, CO and an adatom, a finer k-mesh than the energies' moved an energy of adsorption by up to 0.008 eV (0.5%), a wider cell (where the site was the same) by 0.005 eV (0.3%), and more held layers by 0.05 eV (3.1%), where the percentages are of those energies' mean size.", "method": "Plane-wave PAW DFT in our DFT code. rev-vdW-DF2 made the structures and vibrations, from starts that learned potentials proposed, and r²SCAN+rVV10, optB88-vdW and RPBE are single points on those structures. optB88-vdW is close kin to rev-vdW-DF2, so their agreement shows little. RPBE has no dispersion, so it binds large fragments too weakly, to the slab and to each other. A star marks what is adsorbed. Energies are electronic, with no zero-point energy unless they say so. PET-MAD ran with D3 dispersion. The slab is Mo48Si24, with its lowest 32 atoms held, in a cell of 1.35 nm² by 25 Å, with a dipole correction. Its k-mesh is 2×2 shifted for structures and 3×3 shifted for energies, which are extrapolated from a Gaussian smearing of 0.2 eV. Each energy had a search for lower electronic states. rev-vdW-DF2's also tested for a magnet, and the other methods have spin only where it found one. In a bond or a structure the slab's atoms are marked (s) and the layer's (l), and z is from the slab's highest atom under the layer alone. Atoms count as bonded within 1.22 times the sum of their covalent radii plus 0.1 Å, and hollows of different stacking aren't told apart. Wavenumbers are with the slab held still, so by the reduced mass the stretch of a bond to one of its atoms is too low, by up to about half where that atom is much the lighter. The layer is held still too, so the stretch of a heavy atom's bond to one of its light atoms can be several times too low. The layer's copies are spectators, and whatever the equation names is added to them. Every structure has that same count, which stay whole on the slab but are arranged anew, and its energy is taken against the layer alone, as its own search arranged it, which needn't be the lowest way. What is added can squeeze the spectators into the rest of a small cell, which can cost more than on a wide face at this coverage. Only a metal atom that is added, bare or in a complex, may bond to spectators, and not if one of its ligands is their like. Any other bond to one counts as another species, and so as another step. Whether such a layer would form, or last at a process's temperature, isn't tested here. Each reactant and product is at its lowest found, in a cell of its own with the whole layer. But SiH3Cl* was sought by landing the free molecule, so a lower form may lie behind a barrier. A path may pass through such a form, and the values still count from the given one.", "the_layer_alone_in_rev-vdW-DF2": {"copies_by_their_bonds": {"Cl to 1 Mo": 4, "Cl to 1 Si": 4, "Cl to 1 Mo and 1 Si": 4}}, "search": "The learned potential PET-MAD began 18 scans and 40 guesses with the bonds half made, tried tops in 112 further arrangements of the spectators, and refined the lowest. DFT tried 2 of its lowest paths, and a lower one may exist. Moves between sites, of the spectators too, are taken to be faster than the step.", "known_errors": ["Against 15 barriers of small molecules on Ru, Rh, Ir and NiAl, derived from measurements (three are those of functionals that match molecular beams, one of them RPBE), the mean absolute error was 0.41 eV (46% of the mean size) in rev-vdW-DF2, 0.50 (55%) in r²SCAN+rVV10, 0.35 (39%) in optB88-vdW and 0.16 (18%) in RPBE. On average rev-vdW-DF2 put the 7 from the gas 0.56 eV (77%) too low, the 5 splittings on the surface 0.29 eV (31%) too low and the 3 recombinations 0.28 eV (22%) too high. In rev-vdW-DF2, 29 differences between them of over 0.2 eV (0.87 on average) were 58% off, and 86% had the right sign. So rev-vdW-DF2 missed our pass mark (0.2 eV and 25%, with differences under 50% off and 85% right in sign). RPBE met it. Trends between faces are barely tested. No measured case had a halogen, a precursor or a large ligand, or was on Mo or a silicide.", "That check is of clean faces. Among spectators only two values were checked, water's binding among O on Ru and CO's barrier to burning among O on Rh (with 0.44 of a layer, against the measured 0.5), and the mean absolute error was 0.18 eV (20% of the mean size) in rev-vdW-DF2, 0.33 (37%) in r²SCAN+rVV10, 0.18 (21%) in optB88-vdW and 0.27 (30%) in RPBE. These are too few for a pass.", "A lower arrangement may exist. A fragment that is no step's reactant has seldom had such a start.", "Of 161 random states and tops on covered faces, a search twice as long from another seed found one lower by over 0.1 eV for 29 (18%), by 1.12 eV at most, and only a higher one for 25. It found one for 1 of the 2 that had none.", "In 14 random cases with no spin in the narrower cells, VASP's r²SCAN+rVV10 gave the saddles' heights over their two ends within 0.008 eV of this program's on average (1.0% of their mean size), and 0.04 eV at worst."], "outcome": "The top is a saddle that was converged on DFT's forces, with a negative curvature along its mode. DFT relaxations from its two sides gave the structures before and after it. Those could stop at 0.05 eV/Å, so either may be a shelf and no true minimum. It's the highest point of a path of several stages, not all of which DFT followed. The Si–Cl distance is already 2.79 Å in the minimum before this saddle, which is past what counts as a bond. DFT also followed that first stretch, and its top lies 0.69 eV lower in rev-vdW-DF2.", "top_above_the_reactants_eV": {"covered": {"rev-vdW-DF2": 2.66, "r²SCAN+rVV10": 2.82, "optB88-vdW": 2.91, "RPBE": 4.1, "range": "1.44 eV, 46% of their mean size (0.25 eV without RPBE)"}, "clean": {"rev-vdW-DF2": 0.22, "r²SCAN+rVV10": 0.23, "optB88-vdW": 0.24, "RPBE": 0.29}}, "top_above_the_free_molecule_eV": {"covered": {"rev-vdW-DF2": 2.42, "r²SCAN+rVV10": 2.49, "optB88-vdW": 2.62, "RPBE": 4.18, "range": "1.76 eV, 60% of their mean size (0.20 eV without RPBE)", "signs": "agree"}, "clean": {"rev-vdW-DF2": -1.36, "r²SCAN+rVV10": -1.46, "optB88-vdW": -1.19, "RPBE": -0.61}}, "top_above_the_products_eV": {"covered": {"rev-vdW-DF2": 0.93, "r²SCAN+rVV10": 1.01, "optB88-vdW": 0.95, "RPBE": 0.99, "range": "0.08 eV, 8% of their mean size (0.08 eV without RPBE)"}, "clean": {"rev-vdW-DF2": 0.13, "r²SCAN+rVV10": 0.14, "optB88-vdW": 0.11, "RPBE": 0.05}}, "reaction_energy_eV": {"covered": {"rev-vdW-DF2": 1.73, "r²SCAN+rVV10": 1.81, "optB88-vdW": 1.96, "RPBE": 3.11, "range": "1.38 eV, 64% of their mean size (0.23 eV without RPBE)", "signs": "agree"}, "clean": {"rev-vdW-DF2": 0.08, "r²SCAN+rVV10": 0.09, "optB88-vdW": 0.13, "RPBE": 0.23}}, "rise_of_the_top_from_the_clean_face_eV": {"rev-vdW-DF2": 3.78, "r²SCAN+rVV10": 3.95, "optB88-vdW": 3.81, "RPBE": 4.79, "range": "1.01 eV, 25% of their mean size (0.17 eV without RPBE)", "signs": "agree"}, "rates": {"about": "By transition-state theory, at kT/h over the highest in free energy of the top and the two sides, with no tunnelling, diffusion or count of equivalent paths. Where two fragments meet, a constant is per site, and is to be multiplied by both coverages. The adsorbate's atoms vibrate harmonically on a rigid slab, with imaginary modes and those under 50 cm⁻¹ raised to that, which understates the entropy of what is loosely bound. They leave out the layer's own vibrations and the entropy of its arrangements.", "°C": [200, 300, 400], "forward": {"rev-vdW-DF2_zero_point_change_to_the_top_eV": 0.02, "rev-vdW-DF2_prefactor_over_the_top_at_300_°C_per_s": "1.0e+10", "log10_rate_constant_per_s": {"rev-vdW-DF2": [-18.4, -13.5, -10.0], "r²SCAN+rVV10": [-20.2, -14.9, -11.3], "optB88-vdW": [-21.1, -15.7, -11.9], "RPBE": [-33.8, -26.2, -20.8], "range": [15.4, 12.7, 10.8], "range_without_RPBE": [2.7, 2.2, 1.9]}}, "backward": {"rev-vdW-DF2_zero_point_change_to_the_top_eV": 0.01, "rev-vdW-DF2_prefactor_over_the_top_at_300_°C_per_s": "1.8e+12", "log10_rate_constant_per_s": {"rev-vdW-DF2": [2.3, 4.0, 5.2], "r²SCAN+rVV10": [1.4, 3.3, 4.6], "optB88-vdW": [2.0, 3.8, 5.1], "RPBE": [1.6, 3.5, 4.8], "range": [0.9, 0.7, 0.6], "range_without_RPBE": [0.9, 0.7, 0.6]}}, "from_the_gas": {"about": "Of an ideal gas that is trapped at every collision, and then either leaves or takes this step, on 15 sites a nm². It assumes a free way to where the path begins, which may be a ready hole in the layer, so the real chance may be orders of magnitude lower.", "collisions_per_site_and_s_at_10_Pa": [9900.0, 9000.0, 8300.0], "log10_chance_per_collision_if_the_way_in_is_free": {"rev-vdW-DF2": [-31.2, -26.5, -23.2], "r²SCAN+rVV10": [-32.0, -27.1, -23.7], "optB88-vdW": [-33.3, -28.2, -24.7], "RPBE": [-49.9, -42.0, -36.3], "range": [18.7, 15.5, 13.1], "range_without_RPBE": [2.1, 1.7, 1.5]}}}, "in_rev-vdW-DF2": {"apart": {"SiH3Cl*": "it lies clear of the slab", "Cl*": "Cl to 1 Mo", "SiH3*": "Si to 1 Si"}, "along_the_path": {"before": {"eV_against_the_top_on_the_structures_mesh": -0.71, "parting_Si1–Cl5_Å": 2.79, "bonded": "Si to 2 Mo and 2 Si; H to 1 Mo; Cl to 1 Mo and 1 Si"}, "top": {"eV_against_the_top_on_the_structures_mesh": 0.0, "parting_Si1–Cl5_Å": 2.91, "bonded": "Si to 1 Mo and 1 Si; Cl to 1 Mo and 1 Si"}, "after": {"eV_against_the_top_on_the_structures_mesh": -0.6, "parting_Si1–Cl5_Å": 3.04, "bonded": "Si to 1 Si; Cl to 1 Mo"}}, "at_the_top": {"bonds_to_the_slab_Å": {"Si1–Si(s)": [2.6], "Si1–Mo(s)": [3.19], "Cl5–Si(s)": [2.2], "Cl5–Mo(s)": [2.52]}, "own_bonds_Å": {"Si1–H2": 1.49, "Si1–H3": 1.49, "Si1–H4": 1.48}, "bader_charge_e": -0.49, "bader_charges_e": {"Si1": 2.05, "H2": -0.62, "H3": -0.63, "H4": -0.63, "Cl5": -0.66}, "work_function_eV": {"the_layer_alone": 5.84, "with_it": 5.4}, "wavenumbers_cm-1": "125 151 174 194 227 259 458 497 565 807 919 962 2135 2177 2237", "to_the_nearest_spectators_Å": ["Si1–Cl(l) 2.97", "Cl5–Cl(l) 3.05", "Cl5–Cl(l) 3.07"], "structure_Å": "Si1 0.00 0.00 2.15; H2 -0.76 -1.17 2.70; H3 -0.62 1.29 2.55; H4 1.40 -0.06 2.63; Cl5 1.47 -2.41 1.44; Mo(s) 1.05 -1.07 -0.66; Si(s) -1.24 -0.21 -0.12; Si(s) 2.77 -3.27 -0.11; Cl(l) -2.85 0.17 1.34; Cl(l) 4.22 -3.73 1.51; Cl(l) 0.01 -5.11 1.44"}}, "notes": ["SiH3Cl* is bound differently on the clean face (Si to 2 Mo and 2 Si; H to 1 Mo (×2)), so the two faces' values are of unlike states."], "doubts": ["Some of these results are doubtful; see the notes after them."], "notes_on_the_results": {"doubts": ["On a rigid slab the saddle has no imaginary mode, so its lowest one is left out of the rates."]}, "run_times": ["a search for a fragment's layers with the learned potential PET-MAD (92 atoms): 3,029 s on 16 vCPUs (AMD EPYC).", "anneals by molecular dynamics, and relaxations with a learned potential, and not DFT (84 atoms): 100 s on one shared H100.", "relaxations with a learned potential, and not DFT (84 atoms): 2 s on one shared H100.", "rev-vdW-DF2 relaxation of a slab in our DFT code, 5 runs (84 atoms): 75 to 289 s each on 16 vCPUs (AMD EPYC, Intel Xeon).", "rev-vdW-DF2 single point on a slab in our DFT code, with a search for lower electronic states, 4 runs (84 to 89 atoms): 36 to 607 s each on 16 vCPUs (AMD EPYC, Intel Xeon).", "a search for a fragment's poses with the learned potential PET-MAD (77 atoms): 253 s on 16 vCPUs (AMD EPYC).", "a search for a step's saddles with the learned potential PET-MAD, 2 runs (77 to 89 atoms): 571 to 2,763 s each on 16 vCPUs (AMD EPYC, Intel Xeon).", "a search for a fragment's poses among spectators with the learned potential PET-MAD (89 atoms): 604 s on 16 vCPUs (AMD EPYC).", "rev-vdW-DF2 search for a saddle and its ends in our DFT code, with the learned potential PET-MAD choosing the steps, 2 runs (89 atoms): 667 to 4,323 s each on 16 vCPUs (AMD EPYC, Intel Xeon).", "r²SCAN+rVV10 single point on a slab in our DFT code, with a search for lower electronic states, 2 runs (84 to 89 atoms): 141 to 200 s each on 16 vCPUs (AMD EPYC, Intel Xeon).", "optB88-vdW single point on a slab in our DFT code, with a search for lower electronic states, 2 runs (84 to 89 atoms): 70 to 96 s each on 16 vCPUs (AMD EPYC, Intel Xeon).", "RPBE single point on a slab in our DFT code, with a search for lower electronic states, 2 runs (84 to 89 atoms): 42 to 47 s each on 16 vCPUs (AMD EPYC).", "rev-vdW-DF2 force constants of an adsorbate by finite differences in our DFT code (89 atoms): 659 s on 16 vCPUs (Intel Xeon)."]}